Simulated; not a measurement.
{"formula": "Fr2LiBiI6", "space_group": "Fm-3m", "property": "orbital make-up of the electronic states", "method": {"name": "r²SCAN+rVV10, with Löwdin's projections of the states", "program": "our DFT code", "known_error": "In our tests on 61 crystals, our DFT code and VASP agreed within 0.05 eV on a centre and 1 point on a share nine times in ten, but another choice of orbitals often changes a share by 10 to 60% of itself, and typically moves a centre by 0.1 eV, or by 0.3 for an early metal's d and 0.7 for a metal's p."}, "notes": ["Our DFT code projects the states on free atoms' orbitals, made orthogonal by Löwdin's method, and our own script averages over energy, so counts and shares are approximate.", "A shell's centre is the mean energy of the middle 80% of its filled states, over all its element's atoms, and its marks are the means around their 10% and 90% points. Its count includes its share of the bonds, so a formally empty shell has one too.", "Energies are from the valence-band top, and states are counted down to −17 eV. A shell may have gaps between its marks, so its centre is a mean and needn't be a level. Weight in a distant band can pull a mark far out, and the centre too.", "The shares of the highest filled and the lowest empty state are means over any states that are degenerate with them. Those within 0.3 eV can differ, since a flatter band nearby can outweigh that state.", "The rest of the states lies in shells that aren't named, such as most elements' outer s, or in no orbital, as between the atoms. Most metals' empty p shells aren't projected on, so their neighbours' counts and shares take in part of that weight.", "These states are calculated without spin–orbit coupling, which would split Bi 6p and I 5p.", "The remaining notes are on the crystal's structure and ground state.", "Nearly all the compounds of Fr from which the hull is built are copies of like elements' compounds, so a missing competing phase is likelier than usual.", "Without spin–orbit coupling, the gap in r²SCAN+rVV10 of a compound of Pb, Bi or Po can be far wider than the real one, as it is in PbTe and Bi₂Te₃.", "With spin–orbit coupling a gap in r²SCAN+rVV10 is usually too narrow, so it needn't be nearer the real one than the gap without."], "values": {"filled_shells": {"Bi 6s": {"electrons_per_atom": 2.0, "centre_eV": -10.12, "lower_mark_eV": -12.6, "upper_mark_eV": -3.7}, "Bi 6p": {"electrons_per_atom": 2.3, "centre_eV": null, "lower_mark_eV": null, "upper_mark_eV": -2.3}, "I 5p": {"electrons_per_atom": 5.5, "centre_eV": -1.17, "lower_mark_eV": -2.9, "upper_mark_eV": -0.3}}, "shares_within_0.3_eV_of_the_valence_band_top_percent": {"I 5p": 97, "Bi 6s": 2, "the rest": 1}, "shares_within_0.3_eV_of_the_conduction_band_bottom_percent": {"Bi 6p": 57, "I 5p": 18, "the rest": 25}, "shares_of_the_highest_filled_state_percent": {"I 5p": 100}, "shares_of_the_lowest_empty_state_percent": {"Bi 6p": 59, "I 5p": 13, "the rest": 29}}, "structure": {"cell": {"a": 11.988}, "sites": [["Fr", "8c", 0.25, 0.25, 0.25], ["Li", "4a", 0, 0, 0], ["Bi", "4b", 0.5, 0.5, 0.5], ["I", "24e", 0.2454, 0, 0]], "relaxed_in": "r²SCAN+rVV10", "starting_structure": "a guess, made by putting other elements into another crystal's structure, with its cell estimated from like compounds, by learned potentials and a fit to DFT's volumes"}, "ground_state": {"method": "r²SCAN+rVV10", "program": "our DFT code", "energy_above_hull_meV_per_atom": 18, "magnetic_order": "none"}, "notes_on_the_results": {"notes": ["Part of Bi 6p lies far down, among the s bands, which pull its lower mark down to −10.7 eV, and can pull its centre too, which comes out at −3.80 eV, so neither is given as a value."]}, "run_times": {"this_property": ["Our DFT code, r²SCAN+rVV10 single point with density of states (10 atoms, 4×4×4 k-mesh, 8×8×8 k-mesh for the density of states): 26 s on 16 vCPUs (Intel Xeon)."]}}